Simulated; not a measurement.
{"formula": "Ba4Zn3F14", "space_group": "P-62m", "property": "large polarons", "method": {"name": "r²SCAN, by Fröhlich's model and Feynman's solution of it, from the band masses, the Born charges and the vibrations at Γ", "program": "dft", "known_error": "In our tests on six simple semiconductors and halides, the electrons' coupling lay within 20% of the value that follows from measurements in five (listed by Devreese, arXiv:cond-mat/0004497) and was half of it in CuCl (whose measured phonon we took from memory), and holes, edges of d or f bands and compounds of Pb, Bi or Po weren't tested."}, "notes": ["Masses are in electron masses, at the polar phonons' energy from each band edge, and α is the Fröhlich coupling. The model leaves out short-range forces, which can trap a carrier whatever its α.", "The remaining notes are on the crystal's structure and ground state.", "The gap of a halide in r²SCAN is typically 25 to 35% too narrow, by our tests."], "structure": {"cell": {"a": 7.09, "c": 7.428}, "sites": [["Ba", "2c", "1/3", "2/3", 0], ["Ba", "2e", 0, 0, 0.2431], ["Zn", "3g", 0.4729, 0, 0.5], ["F", "2d", "1/3", "2/3", 0.5], ["F", "3f", 0.73, 0, 0], ["F", "3g", 0.7503, 0, 0.5], ["F", "6i", 0.3947, 0, 0.2477]], "relaxed_in": "r²SCAN", "starting_structure": "a guess, made by putting other elements into another crystal's structure, and relaxing or resizing it with learned potentials"}, "values": {"electron_frohlich_coupling": 4.8, "electron_polaron_binding_meV": 196, "electron_polaron_mass_m_e": 2.1, "hole_frohlich_coupling": 40.3, "hole_polaron_binding_meV": null, "hole_polaron_mass_m_e": null, "mean_longitudinal_polar_phonon_meV": 38}, "ground_state": {"method": "r²SCAN", "program": "dft", "energy_above_hull_meV_per_atom": 16, "magnetic_order": "none"}, "notes_on_the_results": {"notes": ["ε∞ is 2.41 and ε₀ is 10.9, and 1/ε∞ − 1/ε₀, as a mean over directions, is 0.323. The longitudinal polar modes that screen most lie between 15 and 58 meV. One mean stands for them only roughly.", "Electrons, at Γ: the conductivity mass is 0.59, and α uses ⟨√m⟩² = 0.58. Summed over the polar modes, α is 4.80, and with a mean phonon of 38 meV the length √(ħ/2mω) is 13.1 Å. The polaron is bound by 196 meV, and its mass is 2.1.", "Holes, at L: the conductivity mass is 94, and α uses ⟨√m⟩² = 41. Summed over the polar modes, α is 40.26, and with a mean phonon of 38 meV the length √(ħ/2mω) is 1.6 Å. The polaron is bound by 6630 meV, and its mass is 6700000. With the band's anisotropy, the coupling adds to the polaron's mass, to first order, as α = 51.00 would in a round band. By direction and band, the masses run from about 16 to 130 or more, so one mass stands for them only roughly. The polaron's binding and mass count as no value, since so strongly coupled a carrier may well trap itself and hop, which a large polaron's model doesn't describe. Many carriers would lie further from the edge than the band was followed, so the conductivity mass and the polaron's mass are rough.", "Each band within 0.12 eV of an edge is calculated out to 0.4 Å⁻¹ from it, and interpolated smoothly between the calculated directions. The conductivity mass is from the carriers' mean squared speed in those bands, by Boltzmann's weights. Their kT is set to two fifths of the phonons' energy, so that a parabolic band's current would be carried at that energy.", "For the coupling and the range of masses, a band is taken as a parabola in each direction, which understates α and the polaron's mass where it flattens further out. Where it doesn't reach the phonons' energy, the parabola is fitted where it comes nearest to that, and is rough. In the coupling, a split-off band counts by its Boltzmann factor at 300 K, or is left out if it's over 0.04 eV away and flat in some direction. A polaron's mass is the conductivity mass times the factor that Feynman's whole solution gives for the ellipsoid that best fits its band."]}, "run_times": {"this_property": ["r²SCAN DFPT Γ-point phonons, permittivity and Born charges with their ground state (21 atoms, 48 k-points, further k-points of its own for the field's response): 54 s on 16 vCPUs (AMD EPYC).", "r²SCAN single point with band energies, 2 runs (21 atoms, 48 k-points): 14 s (bands at 42 k-points) and 14 s (bands at 49 k-points) on 16 vCPUs (AMD EPYC).", "Together these used 22 vCPU-minutes."]}}